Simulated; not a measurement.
{"reaction": "MoCl(OH)4 → MoCl(OH)3 + OH", "what": "Loss of OH from chlorotetrahydroxomolybdenum as a radical, in the gas", "ligands": {"OH": "hydroxo"}, "about": "Each species is calculated as one uncharged molecule in vacuum, in its lowest form found, whatever its form in a real solid, liquid or vapour. Molecules are chosen to fill series, and some have never been made.", "series": ["Loss of X from MoClX4 as a radical, in the gas", "Loss of OH from Mo(OH)4Z as a radical, in the gas", "Loss of OH from Mo(OH)ₙCl₅₋ₙ as a radical, in the gas"], "method": {"program": "The DFT code, in Gaussian basis sets, with all electrons and scalar relativity (X2C).", "structures": "Shapes, conformers and spins were searched with the learned potential OrbMol-v2. The lowest few of each spin were then relaxed in PBE0-D3(BJ), which also gave the harmonic vibrations. That used x2c-TZVPPall on C and H, and the energies' basis on other atoms.", "energies": "Single points on those structures, each with a search for lower electronic states, in x2c-TZVPPall (quadruple zeta from K on) with added diffuse functions, and with no counterpoise correction. Open shells are unrestricted, and so is a singlet where that lowers it. Each species has the spin that is lowest in ωB97M-V, which is the main method. ωB97M(2) is a double hybrid. Its second-order term can fail badly for a partly filled d shell, above all in the first row.", "CCSD(T)": "On restricted Hartree–Fock orbitals, in x2c-TZVPPall, plus MP2's change on going to x2c-QZVPPall with added diffuse functions. Hf to Hg instead have cc-pwCVTZ-PP and cc-pwCVQZ-PP, with core potentials. The valence is correlated, with any shells just under it, and the rest is frozen. It isn't extrapolated to a complete basis.", "thermal_terms": "An ideal gas at 1 bar, of rigid rotors with PBE0-D3(BJ)'s unscaled harmonic vibrations. The entropy of modes under about 100 cm⁻¹ is damped by Grimme's formula. Only one conformer counts, so entropies and free energies of floppy molecules are rough. All the methods share these terms, and the spin–orbit shift.", "charges_and_bond_orders": "Intrinsic charges and spin populations come from the DFT code's own form of intrinsic atomic orbitals, and bond orders are Wiberg–Mayer indices in similar orbitals.", "spin_orbit_coupling": "Its shift is that of self-consistent two-component PBE0, in a triple-zeta basis with spin–orbit core potentials on heavy atoms. A light degenerate radical has its first-order lowering instead, and a free F, Cl or Br atom has its hydride's shift plus that lowering (an atom's from the DFT code's built-in PBE atom)."}, "check_against_measurements": "This reaction counts as unchecked, as the check had too few cases like it. On 30 measured transition metals' bond enthalpies (nearly all to F, Cl or methyl, and none of them to Zr or Hf), ωB97M-V is off by a mean of 18 kJ/mol (4.8%), and passes the marks that were set beforehand.", "check_of_the_search": "Of 139 random reactions that were searched again, with 2.5 times the effort and other random starts, 0 of 263 species and 2 of 32 saddles came out over 4 kJ/mol lower. The largest fall in a barrier was 41 kJ/mol (13%). The reaction enthalpies moved by a mean of 0.1 kJ/mol (0.04%). That leaves out 1 whose repeat hadn't ended.", "products_less_reactants": {"enthalpy_at_298_K_kJ_per_mol": {"ωB97M-V": 299.1, "PBE0-D3(BJ)": 299.7, "r²SCAN-D4": 325.6, "ωB97M(2)": 319.1, "CCSD(T)": 310.1}, "agreement": "The 5 values agree on its sign. They span 27 kJ/mol, or 9% of ωB97M-V's.", "its_parts_kJ_per_mol": {"ωB97M-V electronic energy": 310.0, "spin–orbit shift": -0.9, "PBE0-D3(BJ) zero-point energy": -15.8, "heating to 298 K": 5.7}, "PBE0-D3(BJ)_entropy_at_298_K_J_per_mol_K": 156, "ωB97M-V_Gibbs_energy_at_1_bar_kJ_per_mol": {"298 K": 253, "500 K": 221, "700 K": 190}, "D3(BJ)_dispersion's_part_of_PBE0's_value_kJ_per_mol": 5.8}, "the_broken_bond_in_PBE0-D3(BJ)": {"ligand": "OH", "distances_Å": {"Mo–O": 1.872}, "bond_order": 0.96, "relaxed_force_constant_N_per_m": 393, "ligand's_intrinsic_charge_e": -0.34, "ligand's_Bader_charge_e": -0.5, "electronic_energy_to_part_the_unrelaxed_fragments_kJ_per_mol": 422, "their_relaxation_afterwards_kJ_per_mol": {"the rest": -111, "the ligand": 0}}, "ceilings_on_the_rate": {"method": "A rough ceiling, as no path was searched: the equilibrium constant, times the rate at which the two products would rejoin if every collision of hard spheres 5 Å across did so, and at most kT/h. A barrier to rejoining, a change of spin or the need to line up makes the real rate lower, perhaps by powers of ten. It's the forward rate alone, in the high-pressure limit, so a small molecule at a reactor's pressure can be far slower, and a surface far faster. The rates aren't checked against measurements, and an error of 10 kJ/mol changes one 8-fold at 300 °C. The methods share their entropies, whose error can be tenfold too, and isn't in the spread.", "200 °C": {"log10_of_the_rate_per_s": {"ωB97M-V": -14.9, "PBE0-D3(BJ)": -15.0, "r²SCAN-D4": -17.8, "ωB97M(2)": -17.1, "CCSD(T)": -16.1}, "spread_across_methods_in_powers_of_ten": 2.9, "in_ωB97M-V": {"set_by": "the products' parting", "ΔH_kJ_per_mol": 299, "log10_of_the_prefactor_of_exp(−ΔH/RT)_per_s": 18.1}}, "300 °C": {"log10_of_the_rate_per_s": {"ωB97M-V": -9.2, "PBE0-D3(BJ)": -9.2, "r²SCAN-D4": -11.6, "ωB97M(2)": -11.0, "CCSD(T)": -10.2}, "spread_across_methods_in_powers_of_ten": 2.4, "in_ωB97M-V": {"set_by": "the products' parting", "ΔH_kJ_per_mol": 299, "log10_of_the_prefactor_of_exp(−ΔH/RT)_per_s": 18.0}}, "400 °C": {"log10_of_the_rate_per_s": {"ωB97M-V": -5.2, "PBE0-D3(BJ)": -5.2, "r²SCAN-D4": -7.2, "ωB97M(2)": -6.7, "CCSD(T)": -6.0}, "spread_across_methods_in_powers_of_ten": 2.1, "in_ωB97M-V": {"set_by": "the products' parting", "ΔH_kJ_per_mol": 298, "log10_of_the_prefactor_of_exp(−ΔH/RT)_per_s": 17.9}}}, "species": [{"species": "MoCl(OH)4", "name": "chlorotetrahydroxomolybdenum", "formula": "H4ClMoO4", "spin": "doublet", "⟨S²⟩_in_ωB97M-V": 0.754, "starts_relaxed": {"by the learned potential": 44, "by DFT, until clearly higher": 2}, "in_PBE0-D3(BJ)": {"bonds_to_the_centre": [{"ligand": "Cl", "count": 1, "distances_Å": {"Mo–Cl": 2.413}, "bond_order": 0.58, "relaxed_force_constant_N_per_m": 131, "ligand's_intrinsic_charge_e": -0.54}, {"ligand": "OH", "count": 2, "distances_Å": {"Mo–O": 1.852}, "bond_order": 0.99, "relaxed_force_constant_N_per_m": 387, "ligand's_intrinsic_charge_e": -0.3}, {"ligand": "OH", "count": 2, "distances_Å": {"Mo–O": 1.87}, "bond_order": 1.0, "relaxed_force_constant_N_per_m": 400, "ligand's_intrinsic_charge_e": -0.29}], "angles_degrees": {"Cl–Mo–O": [87, 88, 177], "O–Mo–O": [90, 94, 116, 127]}, "centre's_charge_e": {"intrinsic": 1.77, "Bader": 2.58}, "centre's_intrinsic_spin_population": 0.93, "dipole_moment_D": 0.23, "highest_filled_level_eV": -7.11, "orbital_gap_eV": 3.35, "zero_point_energy_kJ_per_mol": 147.7, "entropy_at_298_K_J_per_mol_K": 394, "strongest_harmonic_infrared_bands_[cm⁻¹,km/mol]": [[355, 201], [468, 190], [695, 482], [762, 252], [3838, 248]], "atoms_Å": "Mo 0.000 0.000 0.000; Cl 2.370 -0.071 0.452; O -0.179 -1.328 1.279; H 0.636 -1.750 1.571; O -1.838 0.140 -0.320; H -2.262 0.977 -0.100; O 0.437 -0.215 -1.787; H 1.349 -0.462 -1.974; O 0.009 1.759 0.639; H 0.886 2.045 0.922"}}, {"species": "MoCl(OH)3", "name": "chlorotrihydroxomolybdenum", "formula": "H3ClMoO3", "spin": "triplet", "⟨S²⟩_in_ωB97M-V": 2.008, "spins_tried": ["singlet", "triplet"], "electronic_energies_of_other_low_spins_over_this_one_kJ_per_mol": {"broken-symmetry singlet (a mixture of spins, with ⟨S²⟩ = 1.00 in ωB97M-V)": {"ωB97M-V": 35.6, "PBE0-D3(BJ)": 37.0, "r²SCAN-D4": 40.4, "ωB97M(2)": 36.0}}, "starts_relaxed": {"by the learned potential": 66, "by DFT, until clearly higher": 13}, "in_PBE0-D3(BJ)": {"bonds_to_the_centre": [{"ligand": "Cl", "count": 1, "distances_Å": {"Mo–Cl": 2.287}, "bond_order": 0.88, "relaxed_force_constant_N_per_m": 232, "ligand's_intrinsic_charge_e": -0.4}, {"ligand": "OH", "count": 3, "distances_Å": {"Mo–O": 1.875}, "bond_order": 0.94, "relaxed_force_constant_N_per_m": 397, "ligand's_intrinsic_charge_e": -0.38}], "angles_degrees": {"Cl–Mo–O": [99], "O–Mo–O": [118]}, "centre's_charge_e": {"intrinsic": 1.53, "Bader": 2.2}, "centre's_intrinsic_spin_population": 1.85, "dipole_moment_D": 0.3, "highest_filled_level_eV": -6.64, "orbital_gap_eV": 4.5, "zero_point_energy_kJ_per_mol": 109.4, "entropy_at_298_K_J_per_mol_K": 367, "strongest_harmonic_infrared_bands_[cm⁻¹,km/mol]": [[390, 35], [441, 255], [707, 771], [765, 99], [3834, 258]], "atoms_Å": "Mo 0.000 0.000 0.000; Cl 2.097 0.581 -0.704; O 0.440 -0.603 1.720; H 1.354 -0.580 2.019; O -0.822 1.677 -0.160; H -0.316 2.435 -0.467; O -0.386 -1.289 -1.305; H 0.263 -1.492 -1.986"}}, {"species": "OH", "name": "hydroxyl radical", "formula": "HO", "smiles": "[OH]", "spin": "doublet", "⟨S²⟩_in_ωB97M-V": 0.753}], "run_times": ["search over shapes, conformers and spins, with the learned potential OrbMol-v2, 3 runs (2 to 10 atoms): 14 to 95 s each on 4 vCPUs (AMD EPYC, Intel Xeon).", "PBE0-D3(BJ) relaxations and vibrations, in the DFT code, 3 runs (2 to 10 atoms): 5 to 2,963 s each on 4 vCPUs (AMD EPYC).", "single points in four functionals, with PBE0's charges and bond orders, in the DFT code, 4 runs (2 to 10 atoms): 8 to 237 s each on 4 vCPUs (AMD EPYC).", "PBE0 single points without and with spin–orbit coupling, in the DFT code, 3 runs (2 to 10 atoms): 4 to 56 s each on 4 vCPUs (AMD EPYC).", "CCSD(T) in a triple-zeta basis, and MP2 in a quadruple-zeta one, in the DFT code, 2 runs (8 to 10 atoms): 181 to 455 s each on 16 vCPUs (AMD EPYC).", "CCSD(T) in a triple-zeta basis, and MP2 in a quadruple-zeta one, in the DFT code (2 atoms): 3 s on 4 vCPUs (AMD EPYC).", "PBE0-D3(BJ) single points of the two unrelaxed fragments, in the DFT code (8 atoms): 12 s on 4 vCPUs (AMD EPYC)."]}